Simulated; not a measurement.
{"formula": "LiCrS2", "space_group": "P-3m1", "property": "Bader charges", "method": {"name": "r²SCAN, with Bader's analysis of the density", "program": "our DFT code", "known_error": "In our tests on over 100 crystals, our DFT code's and VASP's mean charges of an element differed by 0.01 e in the median, and by about 0.3 e at most, in perchlorates, where our DFT code's match a calculation with all the electrons."}, "notes": ["A Bader charge is not an oxidation state: in a salt it's usually smaller, and in an alloy it also counts how the atoms share the space.", "Our own script averages the atoms' charges, and gives any maximum of the density on a bond between two like atoms of a non-metal or metalloid to those atoms.", "The remaining notes are on the crystal's structure and ground state.", "r²SCAN can choose the wrong magnetic order, or give one to a crystal that really has none."], "caution": "The crystal's structure or ground state is in some doubt; see the notes after the results.", "structure": {"cell": {"a": 3.479, "c": 6.01}, "sites": [["Li", "1a", 0, 0, 0], ["Cr", "1b", 0, 0, 0.5], ["S", "2d", "1/3", "2/3", 0.2762]], "relaxed_in": "r²SCAN", "starting_structure": "a measured one from the Crystallography Open Database"}, "values": {"mean_charges_e": {"Li": 0.9, "Cr": 1.41, "S": -1.15}, "mean_basin_volumes_Å3": {"Li": 3.5, "Cr": 9.5, "S": 25.0}}, "ground_state": {"method": "r²SCAN", "program": "our DFT code", "energy_above_hull_meV_per_atom": 0, "magnetic_order": "antiferromagnetic"}, "notes_on_the_results": {"notes": ["The remaining notes are on the crystal's structure and ground state.", "In its magnetic order, a distortion strains the crystal by up to 0.5% and shifts atoms by up to 0.03 Å, which is averaged out in the structure that is given.", "Without a U, the gap in r²SCAN of a compound with moments on an open d shell can be several times too narrow."]}, "run_times": {"this_property": ["Our DFT code, r²SCAN single point with Bader charges (16 atoms, 288 k-points, spin-polarised): 19 s on 16 vCPUs (AMD EPYC)."]}}